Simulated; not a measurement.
{"formula": "Au2Ga2Sn", "space_group": "P6_3/mmc", "property": "surface energy and work function", "of": {"face": "(1 0 -1 1)", "termination": "Ga, with GaSn at 0.56 Å beneath it as cut"}, "method": {"name": "r²SCAN on a slab", "program": "dft", "known_error": "In our r²SCAN tests, work functions were 0.2 eV too low on average and up to 0.7 (37 faces of 16 crystals), and five elements' mean surface energies within 21% of measurement; compounds' are untested."}, "notes": ["The surface stress is rough: in our test on one face of a metal, it went from 0.8 to 1.9 N/m with the mesh and the thickness.", "The cut breaks 10.5 Au–Ga (2.64 Å), 10.5 Ga–Sn (3.43 Å), 7.0 Au–Sn (2.87 Å) and 5.2 Ga–Ga (2.99 Å) bonds per nm², for the two new faces together.", "The slab is bare and stoichiometric. A learned potential (PET-OMat) chose its cut and starting positions, from which r²SCAN relaxed it. A reconstruction may have been missed, and no other thickness was tried.", "The values leave out spin–orbit coupling."], "structure": {"cell": {"a": 4.28, "c": 12.853}, "sites": [["Au", "4f", "1/3", "2/3", 0.1368], ["Ga", "4f", "1/3", "2/3", 0.5652], ["Sn", "2b", 0, 0, 0.25]], "relaxed_in": "r²SCAN", "starting_structure": "a calculated one, made by putting other elements into a structure from the Materials Project or the Crystallography Open Database and relaxing it with the learned potential PET-OMat", "slab": {"atoms": 30, "thickness_A": 10.7, "surface_cell": {"a": 4.28, "b": 13.55, "gamma": 80.9}}}, "values": {"surface_energy_J_per_m2": 0.84, "work_function_eV": 4.4, "tensile_surface_stress_averaged_over_directions_N_per_m": 0.3, "outer_atoms_move_out_from_slab_middle_A": {"Ga": -0.03}}, "ground_state": {"method": "r²SCAN", "program": "dft", "energy_above_hull_meV_per_atom": 0, "magnetic_order": "none"}, "notes_on_the_results": {"notes": ["Another cut of this face gives 0.78 J/m², as the mean of its two sides."]}, "run_times": {"this_property": ["The learned potential PET-OMat, first guess at the structure, which DFT may not use (10 atoms): 8 s on 4 vCPUs (Intel Xeon).", "The learned potential PET-OMat, screening and relaxations of candidate slabs, 3 runs (at most 112 atoms): from 31 s (1 face) to 4.3 min (15 faces) on 16 vCPUs, summing to 5.9 min.", "r²SCAN relaxation in a fixed cell, 2 runs (cell with vacuum): 24 s (10 atoms, 81 k-points, 5 steps) and 5.9 min (30 atoms, 27 k-points, 6 steps) on 4 vCPUs.", "r²SCAN relaxation in a fixed cell, 2 runs (30 atoms, 27 k-points, cell with vacuum): 2.2 min (7 steps) and 2.9 min (5 steps) on 16 vCPUs (Intel Xeon).", "r²SCAN single point, 4 runs (10 atoms): from 16 s (169 k-points, cell with vacuum) to 1.9 min (988 k-points) on 4 vCPUs (AMD EPYC), summing to 3.8 min.", "r²SCAN single point, 3 runs (30 atoms, cell with vacuum): from 28 s (65 k-points) to 3.5 min (52 k-points) on 16 vCPUs, summing to 5.3 min.", "Together these used 5.0 vCPU-hours.", "These runs were for 4 cuts of its faces together."]}}